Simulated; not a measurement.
{"formula": "MnCu8Zn2", "space_group": "P-1", "property": "altermagnetism and spin splitting", "method": {"name": "r²SCAN", "program": "dft", "known_error": "Its classing of a given order agreed with a second analysis for all 137 antiferromagnets in our tests, so it is as sure as the calculated order and structure."}, "notes": ["The remaining notes are on the crystal's structure and ground state.", "r²SCAN can give a metal moments that are too large, or that the real one lacks, and can choose the wrong order."], "values": {"is_altermagnet": false, "largest_spin_moment_within_a_sphere_μB": 3.84}, "structure": {"cell": {"a": 4.475, "b": 4.454, "c": 6.798, "alpha": 90.53, "beta": 96.47, "gamma": 98.94}, "sites": [["Mn", "1a", 0, 0, 0], ["Cu", "2i", 0.0957, 0.1784, 0.3673], ["Cu", "2i", 0.2782, 0.5444, 0.0931], ["Cu", "2i", 0.3659, 0.7295, 0.4538], ["Cu", "2i", 0.4537, 0.9137, 0.8148], ["Zn", "2i", 0.1819, 0.3766, 0.7241]], "relaxed_in": "r²SCAN", "starting_structure": "a calculated one from the Alexandria database"}, "ground_state": {"method": "r²SCAN", "program": "dft", "energy_above_hull_meV_per_atom": 19, "magnetic_order": "antiferromagnetic"}, "notes_on_the_results": {"notes": ["In the calculated order, spins are parallel out to 5.80 Å, and opposed in half of the Mn–Mn pairs at 6.79 Å and in all at 7.71 Å. The real crystal's pattern can be another.", "It isn't an altermagnet, since a translation takes one spin's atoms to the other's, which makes the two spins' bands the same at every k-point. None of the orders that were searched is one."]}}